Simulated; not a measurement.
{"formula": "YRhSn", "space_group": "Pnma", "property": "plasma frequency and Fermi velocity", "method": {"name": "r²SCAN", "program": "The DFT code and BoltzTraP2 26.3.1", "known_error": "In our tests on 28 metals, its plasma frequencies missed the measured ones by 13% in the median and were mostly too high, most of all in the magnets Fe and FeSn, at 1.7 and 2.6 times the measured."}, "notes": ["BoltzTraP2 interpolated the bands from 360 irreducible k-points. The sums over the Fermi surface are at 300 K, without spin–orbit coupling. The plasma frequency is Drude's, unscreened. All electrons are taken to have one mean free path λ, which isn't calculated. Correlations that make electrons heavier are left out."], "caution": "The crystal's structure or ground state is in some doubt; see the notes after the results.", "values": {"plasma_frequency_eV": 2.95, "rms_fermi_velocity_1e5_m_per_s": 3.76, "resistivity_times_mean_free_path_1e-16_ohm_m2": 23.2, "lowest_plasma_frequency_eV": 2.52, "highest_plasma_frequency_eV": 3.36, "resistivity_times_mean_free_path_along_best_axis_1e-16_ohm_m2": 17.1, "resistivity_times_mean_free_path_along_worst_axis_1e-16_ohm_m2": 28.6}, "structure": {"cell": {"a": 7.241, "b": 4.625, "c": 7.69}, "sites": [["Y", "4c", 0.0122, 0.25, 0.2034], ["Rh", "4c", 0.3377, 0.25, 0.9336], ["Sn", "4c", 0.2085, 0.25, 0.6028]], "relaxed_in": "r²SCAN", "starting_structure": "a calculated one from the Open Quantum Materials Database"}, "ground_state": {"method": "r²SCAN", "program": "dft", "energy_above_hull_meV_per_atom": 23, "magnetic_order": "none"}, "notes_on_the_results": {"notes": ["The plasma frequency is 3.36 eV along b, 2.92 along c and 2.52 along a, with a root mean square of 2.95. On their own k-mesh, these sums have 0.51 states per eV and atom at the Fermi level.", "The resistivity times λ is 17.1 × 10⁻¹⁶ Ω m² along b, 27.9 along a and 28.6 along c, with a harmonic mean of 23.2.", "The remaining notes are on the crystal's structure and ground state.", "Started from a learned potential's guess instead, DFT relaxes the crystal into another form, with space group Pnma and 21.16 Å³ per atom, which is 19 meV per atom lower.", "The crystal lies 23 meV per atom above another structure of this formula, one from the Materials Project in space group P-62m."]}, "run_times": {"this_property": ["r²SCAN single point with band energies, 5 runs (12 atoms, 200 k-points): from 8 s (bands at 63 k-points) to 20 s (bands at 320 k-points) on 16 vCPUs (AMD EPYC), summing to 74 s.", "BoltzTraP2, band interpolation and Boltzmann transport, 3 runs (12 atoms): from 3 s (8 bands, 360 irreducible k-points) to 4 s (8 bands, 156 irreducible k-points) on 4 vCPUs (AMD EPYC), summing to 11 s.", "Together these used 20 vCPU-minutes."]}}